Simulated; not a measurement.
{"step": "cyclo[C(CH2CH2)CHCHCHCH]* → cyclo[C(CHCH2)CHCHCHCH]* + H*", "face": "RuAl(110)", "about": "Part of a network of reactions for the thermal atomic layer deposition of RuAl on itself. The slab was cut from the crystal at rev-vdW-DF2's lattice (a = 2.993 Å), and is 6.3 Å thick, with its lowest 50% of atoms held and Al and Ru outermost. In rev-vdW-DF2 its surface energy is 42% above that of the lowest face that was tried, (100), at chemical potentials midway between those of the film's equilibria with its two neighbouring solids. In rev-vdW-DF2's tests of this slab with Cl, CO and an adatom, a finer k-mesh than the energies' moved an energy of adsorption by up to 0.007 eV (0.4%), a wider cell (where the site was the same) by 0.01 eV (0.6%), and more held layers by 0.05 eV (2.7%), where the percentages are of those energies' mean size. The clean slab has no moment in rev-vdW-DF2, but r²SCAN+rVV10 has a magnetic state that is 1 meV an atom lower, which isn't used.", "method": "Plane-wave PAW DFT in our DFT code. rev-vdW-DF2 made the structures and vibrations, from starts that learned potentials proposed, and r²SCAN+rVV10, optB88-vdW and RPBE are single points on those structures. optB88-vdW is close kin to rev-vdW-DF2, so their agreement shows little, and RPBE has no dispersion, so it binds large fragments too weakly. A star marks what is adsorbed. Each fragment is alone in its cell on a clean face, where a film that grows is crowded and rough. Energies are electronic, with no zero-point energy unless they say so. The slab is Al32Ru32, with its lowest 32 atoms held, in a cell of 1.01 nm² by 22.5 Å, with a dipole correction. Its k-mesh is 2×2 shifted for structures and 3×3 for energies, which are extrapolated from a Gaussian smearing of 0.2 eV. Each energy had a search for lower electronic states. rev-vdW-DF2's also tested for a magnet, and the other methods have spin only where it found one. Wavenumbers are with the slab held still, so by the reduced mass the stretch of a bond to one of its atoms is too low, by up to about half where that atom is much the lighter. Reactants and products are each at their lowest found, and apart, from runs that aren't among those timed here. Atoms count as bonded within 1.22 times the sum of their covalent radii plus 0.1 Å, and hollows of different stacking aren't told apart.", "search": "The learned potential PET-MAD began 18 scans and 40 guesses with the bonds half made, and refined the lowest, which it also tried at 24 other places. Another learned potential climbed from 32 copies of the lowest tops. DFT tried 3 of the lowest paths, and a lower one may exist. Moves between sites and conformers are taken to be faster than the step. One calculator jumped between all these structures, which is the likely cause of any warning on its trajectory's energy.", "known_errors": ["Against 15 barriers of small molecules on Ru, Rh, Ir and NiAl, derived from measurements (three are those of functionals that match molecular beams, one of them RPBE), the mean absolute error was 0.41 eV (46% of the mean size) in rev-vdW-DF2, 0.50 (55%) in r²SCAN+rVV10, 0.35 (39%) in optB88-vdW and 0.16 (18%) in RPBE. On average rev-vdW-DF2 put the 7 from the gas 0.56 eV (77%) too low, the 5 splittings on the surface 0.29 eV (31%) too low and the 3 recombinations 0.28 eV (22%) too high. In rev-vdW-DF2, 29 differences between them of over 0.2 eV (0.87 on average) were 58% off, and 86% had the right sign. So rev-vdW-DF2 missed our pass mark (0.2 eV and 25%, with differences under 50% off and 85% right in sign). RPBE met it. Trends between faces are barely tested. No measured case had a halogen, a precursor or a large ligand, or was on Mo or a silicide.", "A random 162 steps were searched again on PET-MAD alone, about three times as hard and from another seed. In rev-vdW-DF2 its top was over 0.1 eV lower (about 14% of a typical barrier) in 24, and that much higher in 11. Only 10 of the lower ones were converged saddles that lead to the products, and those were at most 0.5 eV lower.", "As a test of the program alone, VASP made r²SCAN+rVV10 single points on the same structures for 1099 steps of smaller fragments without spin. Its barriers differed from our DFT code's by a mean 0.004 eV (0.6% of their mean size), and by at most 0.03."], "outcome": "The top is a saddle that was converged on DFT's forces, with a negative curvature along its mode. DFT relaxations from its two sides gave the structures before and after it. Those could stop at 0.05 eV/Å, so either may be a shelf and no true minimum.", "top_above_the_reactants_eV": {"rev-vdW-DF2": 0.23, "r²SCAN+rVV10": 0.17, "optB88-vdW": 0.32, "RPBE": 0.31, "range": "0.15 eV, 58% of their mean size (0.15 eV without RPBE)"}, "reaction_energy_eV": {"rev-vdW-DF2": -0.67, "r²SCAN+rVV10": -0.78, "optB88-vdW": -0.59, "RPBE": -0.57, "range": "0.21 eV, 32% of their mean size (0.19 eV without RPBE)", "signs": "agree"}, "rates": {"about": "By transition-state theory, at kT/h over the highest in free energy of the top and the two sides, with no tunnelling, diffusion or count of equivalent paths. Where two fragments meet, a constant is per site, and is to be multiplied by both coverages. The adsorbate's atoms vibrate harmonically on a rigid slab, with imaginary modes and those under 50 cm⁻¹ raised to that, which understates the entropy of what is loosely bound.", "°C": [200, 300, 400], "forward": {"rev-vdW-DF2_zero_point_change_to_the_top_eV": -0.13, "rev-vdW-DF2_prefactor_over_the_top_at_300_°C_per_s": "3.9e+12", "log10_rate_constant_per_s": {"rev-vdW-DF2": [11.5, 11.8, 11.9], "r²SCAN+rVV10": [12.2, 12.3, 12.4], "optB88-vdW": [10.6, 10.9, 11.2], "RPBE": [10.7, 11.0, 11.3], "range": [1.6, 1.4, 1.2], "range_without_RPBE": [1.6, 1.4, 1.2]}}, "backward": {"rev-vdW-DF2_zero_point_change_to_the_top_eV": -0.01, "rev-vdW-DF2_prefactor_over_the_top_at_300_°C_per_s": "4.8e+12", "log10_rate_constant_per_s": {"rev-vdW-DF2": [3.2, 4.9, 6.0], "r²SCAN+rVV10": [2.7, 4.4, 5.7], "optB88-vdW": [3.1, 4.8, 6.0], "RPBE": [3.4, 5.0, 6.2], "range": [0.7, 0.6, 0.5], "range_without_RPBE": [0.5, 0.5, 0.3]}}}, "in_rev-vdW-DF2": {"apart": {"cyclo[C(CH2CH2)CHCHCHCH]*": "C to 2 Ru; H to 1 Ru; C to 1 Al and 1 Ru (×2); C to 1 Ru (×3)", "cyclo[C(CHCH2)CHCHCHCH]*": "C to 2 Ru; H to 1 Ru; C to 1 Ru (×4); C to 1 Al and 1 Ru (×2)", "H*": "H to 2 Ru"}, "along_the_path": {"before": {"eV_against_the_top_on_the_structures_mesh": -0.03, "parting_C4–H5_Å": 1.22, "bonded": "C to 2 Ru; H to 1 Ru (×2); C to 1 Ru (×5); C to 1 Al and 1 Ru"}, "top": {"eV_against_the_top_on_the_structures_mesh": 0.0, "parting_C4–H5_Å": 1.42, "bonded": "C to 2 Ru; H to 1 Ru (×2); C to 1 Ru (×4); C to 1 Al and 1 Ru (×2)"}, "after": {"eV_against_the_top_on_the_structures_mesh": -0.99, "parting_C4–H5_Å": 2.84, "bonded": "C to 2 Ru; H to 1 Ru; C to 1 Ru (×4); H to 1 Al and 2 Ru; C to 1 Al; C to 1 Al and 1 Ru"}}, "at_the_top": {"bonds_to_the_slab_Å": {"C1–Ru(s)": [2.19, 2.29], "H2–Ru(s)": [1.91], "C4–Ru(s)": [2.33], "H5–Ru(s)": [1.73], "C7–Al(s)": [2.31], "C7–Ru(s)": [2.48], "C8–Ru(s)": [2.24], "C8–Al(s)": [2.52], "C10–Ru(s)": [2.18], "C12–Ru(s)": [2.29], "C14–Ru(s)": [2.14]}, "own_bonds_Å": {"C1–H2": 1.18, "C1–C4": 1.48, "C4–C7": 1.51, "C7–C8": 1.52, "C8–C10": 1.45, "C10–C12": 1.49, "C7–C14": 1.45, "C12–C14": 1.44}, "bader_charge_e": -1.05, "bader_charges_e": {"C1": -0.25, "C4": -0.06, "C7": -0.28, "C8": -0.21, "C10": -0.13, "C12": -0.17, "C14": -0.11}, "work_function_eV": {"clean": 4.91, "with_it": 3.92}, "d_band_centre_of_the_bonded_atoms_when_clean_eV": -0.83, "largest_move_of_a_slab_atom_Å": 0.25, "wavenumbers_cm-1": "647i 120 157 162 256 296 309 362 391 450 524 560 572 606 711 739 750 760 774 780 862 888 926 979 1007 1024 1045 1120 1147 1152 1173 1219 1268 1275 1331 1336 1345 1691 2183 2940 3026 3052 3064 3075 3086", "structure_Å": "C1 0.00 0.00 1.86; H2 -0.36 -1.12 1.87; H3 -0.65 0.56 2.54; C4 1.44 0.18 2.17; H5 1.92 1.31 1.48; H6 1.62 0.71 3.11; C7 2.43 -0.94 1.94; C8 2.03 -2.40 1.99; H9 1.12 -2.68 2.52; C10 3.26 -3.15 2.14; H11 3.30 -4.06 2.74; C12 4.38 -2.17 2.18; H13 5.36 -2.44 2.58; C14 3.84 -0.84 2.26; H15 4.32 0.03 2.72; Ru(s) 0.74 1.25 0.21; Ru(s) -0.97 -1.05 0.07; Al(s) 1.61 -1.23 -0.20; Ru(s) 4.15 -1.12 0.16; Ru(s) 2.48 -3.61 0.16"}}, "run_times": ["a search for a fragment's poses with the learned potential PET-MAD (79 atoms): 358 s on 16 vCPUs (Intel Xeon).", "a search for a step's saddles with the learned potential PET-MAD (79 atoms): 963 s on 16 vCPUs (AMD EPYC).", "rev-vdW-DF2 search for a saddle and its ends in our DFT code, with the learned potential PET-MAD choosing the steps, 2 runs (79 atoms): 331 to 404 s each on 16 vCPUs (Intel Xeon).", "rev-vdW-DF2 relaxation of a slab in our DFT code (64 atoms): 22 s on 16 vCPUs (AMD EPYC).", "rev-vdW-DF2 single point on a slab in our DFT code, with a search for lower electronic states, 3 runs (64 to 79 atoms): 40 to 566 s each on 16 vCPUs (Intel Xeon).", "r²SCAN+rVV10 single point on a slab in our DFT code, with a search for lower electronic states, 2 runs (64 to 79 atoms): 60 to 143 s each on 16 vCPUs (AMD EPYC).", "optB88-vdW single point on a slab in our DFT code, with a search for lower electronic states, 2 runs (64 to 79 atoms): 35 to 61 s each on 16 vCPUs (AMD EPYC, Intel Xeon).", "RPBE single point on a slab in our DFT code, with a search for lower electronic states, 2 runs (64 to 79 atoms): 22 to 43 s each on 16 vCPUs (AMD EPYC, Intel Xeon).", "searches for saddles and their ends with a learned potential, and not DFT (79 atoms): 22 s on one shared H100.", "rev-vdW-DF2 force constants of an adsorbate by finite differences in our DFT code, 3 runs (79 atoms): 484 to 657 s each on 16 vCPUs (Intel Xeon)."]}